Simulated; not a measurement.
{"material": "amorphous B₆₀H₁₈C₁₄N₈ at 1.770 g/cm³", "family": "covalent amorphous films", "design": {"base": "B", "second": "H", "second_percent": 18, "third": "N", "third_percent": 8, "fourth": "C", "fourth_percent": 14, "packing": 70}, "nominal_atomic_percent": {"B": 60.0, "C": 14.0, "H": 18.0, "N": 8.0}, "method": "One cell of this glass, which learned potentials quenched from the melt and DFT then relaxed. One cell's values scatter about the glass's. Springs hindered gas molecules from forming while it was hot, and where there is Si they also hinder any O from bonding to C or H. The density is an input. So fast a quench leaves far more dangling bonds than a real film has, and the composition may really crystallise or unmix. VASP then calculated the cells in r²SCAN+rVV10 at one k-point, without spin. A cell counts as relaxed if no force is over 0.15 eV/Å. A learned potential proposes how the ions follow a strain or a field, and directions in which it slides are pinned. That can leave one cell's modulus a fifth too high. The moduli are Voigt's averages, an upper bound. Neighbours are counted within 0.4 Å of the sum of their covalent radii but not across four-membered rings, and their means are over the atoms other than hydrogen. The mean bond length averages each kind of bond's median, and leaves out bonds to hydrogen. The formation energy is from the elements' crystals and molecules, whose runs had their own cutoff and k-meshes, with no correction. The electrons' responses are plain r²SCAN's. The spectrum is of independent electrons on a finer mesh, with the empty bands raised by HSE06's shift. The index is at 633 nm, from ε∞ in a finite field, with that spectrum's dispersion. A defect's absorption can pull a cell's index below √ε∞.", "check_against_measurements": {"summary": "Against measurements on deposited films, at their measured densities, this method's mean error, and its root-mean-square error in a change, were: Young's modulus 15% high and 31% (9 cases, and 4 with no value); index 31% high and 76% (10 cases, and 7 with no value); dielectric constant κ 4% low and 23% (13 cases, and 1 with no value). Over amorphous materials of all sorts, they were 1% high and 2% for 50 bond lengths, and 1% high and 13% for 53 coordination numbers. The index did no better than predicting no change. No formation energy or thermal conductivity was compared.", "properties": {"Young's modulus": {"bar": "missed, with an error in a change of 31%, against a bar of 22% and 143% for predicting no change", "least_change_taken_as_resolved": "37%"}, "dielectric constant κ": {"bar": "missed, with an error in a change of 23%, against a bar of 15% and 40% for predicting no change", "least_change_taken_as_resolved": "27%"}, "mean bond length": {"bar": "missed, with an error in a change of 2.7% among films, against a bar of 2% and 22% for predicting no change", "least_change_taken_as_resolved": "4%"}, "mean coordination number": {"bar": "missed, with an error in a change of 13% (15% among films), against a bar of 10% and 69% for predicting no change", "least_change_taken_as_resolved": "17%"}}, "failed": {"refractive index": "an error in a change of 76%, against a bar of 3.5% and 18% for predicting no change"}}, "atoms_in_the_cell": {"B": 67, "C": 15, "H": 20, "N": 9}, "density_g_per_cm3": 1.77, "youngs_modulus_gpa": 168.299, "mean_coordination": 4.769, "mean_bond_length_angstrom": 1.706, "formation_energy_ev_per_atom": -0.003, "pressure_gpa": -2.152, "bulk_modulus_gpa": 93.904, "shear_modulus_gpa": 70.049, "failures": [], "structure_from_the_learned_potential": {"cubic_cell_side_angstrom": 9.952, "positions_angstrom": {"B": [[3.45, 8.459, 6.455], [8.438, 9.762, 2.722], [4.321, 4.389, 5.752], [6.62, 1.424, 9.944], [8.228, 3.533, 0.369], [8.159, 3.536, 7.599], [0.859, 7.637, 8.629], [3.492, 9.595, 5.059], [5.965, 0.041, 0.808], [9.749, 9.84, 1.568], [8.209, 1.4, 5.773], [8.357, 8.438, 1.423], [6.682, 9.834, 9.144], [0.096, 2.981, 7.226], [2.438, 9.849, 6.547], [4.17, 2.255, 6.594], [1.333, 2.469, 8.434], [0.366, 3.906, 5.595], [9.124, 4.614, 6.619], [8.225, 0.926, 9.08], [5.697, 0.013, 7.779], [7.417, 4.259, 6.104], [0.797, 9.371, 8.609], [5.943, 9.756, 5.974], [8.001, 5.862, 1.204], [3.625, 3.928, 7.106], [2.626, 5.993, 9.54], [9.177, 9.791, 5.637], [9.903, 1.29, 6.501], [6.802, 8.518, 0.421], [2.561, 3.858, 0.872], [5.128, 8.547, 7.114], [7.136, 2.468, 6.608], [1.095, 2.674, 2.576], [4.195, 4.457, 8.696], [4.962, 8.292, 5.479], [8.973, 4.114, 2.666], [3.016, 1.262, 7.502], [3.537, 5.792, 1.848], [5.731, 1.468, 6.702], [8.822, 6.573, 3.28], [9.578, 1.281, 0.373], [4.635, 7.055, 1.189], [8.063, 8.886, 9.263], [3.065, 1.3, 5.666], [1.322, 0.812, 7.761], [8.917, 1.421, 2.06], [4.757, 1.098, 5.233], [6.037, 5.423, 6.053], [4.799, 6.023, 3.924], [4.739, 5.264, 7.216], [8.751, 4.366, 4.938], [9.393, 8.363, 8.491], [3.896, 9.561, 7.959], [6.58, 4.633, 9.422], [2.464, 3.676, 8.255], [8.523, 1.833, 7.53], [7.548, 9.681, 5.32], [9.498, 9.638, 9.756], [0.627, 9.648, 6.79], [7.054, 1.116, 1.854], [3.32, 3.825, 3.34], [4.681, 1.422, 8.109], [7.668, 2.907, 4.964], [9.361, 2.668, 4.526], [6.895, 9.247, 2.033], [5.172, 6.884, 6.652]], "C": [[1.513, 2.774, 1.06], [0.856, 2.212, 0.001], [9.529, 2.632, 2.953], [7.991, 4.246, 8.967], [2.223, 2.758, 3.664], [5.384, 3.735, 9.265], [9.144, 7.719, 4.32], [0.647, 2.311, 5.501], [1.985, 2.153, 4.887], [8.066, 1.965, 0.62], [5.439, 6.823, 5.104], [8.598, 9.167, 4.239], [5.903, 7.218, 0.255], [5.335, 2.263, 9.402], [4.222, 4.622, 4.308]], "H": [[4.578, 2.096, 0.239], [4.788, 0.059, 0.998], [1.281, 4.6, 5.293], [5.562, 7.191, 9.173], [1.06, 5.697, 8.249], [0.894, 9.586, 1.964], [6.913, 2.781, 4.061], [6.227, 8.742, 2.877], [2.833, 7.446, 6.553], [3.028, 9.395, 3.98], [3.554, 9.154, 9.02], [6.45, 1.848, 2.558], [5.108, 1.525, 4.187], [9.02, 7.337, 5.338], [8.256, 9.165, 6.381], [8.609, 5.145, 8.994], [1.773, 8.651, 8.941], [0.293, 7.794, 4.209], [6.1, 5.45, 1.28], [9.425, 5.669, 7.08]], "N": [[3.196, 4.437, 1.998], [1.57, 6.454, 8.701], [8.445, 4.493, 1.398], [8.565, 6.981, 1.861], [6.629, 5.856, 0.489], [8.881, 5.162, 3.657], [2.801, 4.505, 9.458], [4.529, 6.545, 2.57], [3.309, 6.634, 0.668]]}}, "structure_relaxed_by_dft": {"cubic_cell_side_angstrom": 9.952, "positions_angstrom": {"B": [[3.432, 8.534, 6.521], [8.407, 9.767, 2.726], [4.473, 4.227, 5.704], [6.632, 1.485, 0.005], [8.176, 3.568, 0.379], [8.173, 3.571, 7.633], [0.801, 7.558, 8.702], [3.382, 9.626, 5.077], [5.929, 0.089, 0.836], [9.755, 9.931, 1.592], [8.392, 1.489, 5.793], [8.328, 8.471, 1.409], [6.612, 9.856, 9.193], [9.947, 3.153, 7.329], [2.469, 9.915, 6.621], [4.247, 2.268, 6.51], [1.383, 2.333, 8.395], [0.396, 3.856, 5.593], [9.178, 4.616, 6.639], [8.217, 0.933, 9.08], [5.672, 0.009, 7.809], [7.456, 4.226, 6.105], [0.727, 9.275, 8.555], [6.023, 9.735, 6.012], [8.004, 5.899, 1.209], [3.615, 3.934, 7.03], [2.596, 5.933, 9.503], [9.264, 9.803, 5.591], [0.151, 1.416, 6.664], [6.71, 8.553, 0.451], [2.633, 3.757, 0.808], [5.156, 8.52, 7.102], [7.197, 2.446, 6.609], [1.15, 2.667, 2.537], [4.146, 4.448, 8.619], [4.815, 8.504, 5.446], [8.998, 4.136, 2.645], [3.002, 1.383, 7.509], [3.575, 5.707, 1.79], [5.788, 1.455, 6.67], [8.821, 6.585, 3.269], [9.607, 1.256, 0.382], [4.546, 7.076, 1.185], [8.027, 8.879, 9.333], [3.094, 1.329, 5.653], [1.337, 0.698, 7.781], [8.955, 1.484, 2.033], [4.788, 0.96, 5.189], [6.072, 5.27, 6.144], [4.747, 6.015, 3.913], [4.625, 5.287, 7.094], [8.8, 4.365, 4.925], [9.328, 8.249, 8.645], [3.879, 9.632, 7.973], [6.57, 4.708, 9.498], [2.436, 3.6, 8.186], [8.579, 1.869, 7.563], [7.635, 9.642, 5.386], [9.441, 9.621, 9.763], [0.656, 9.675, 6.711], [7.08, 1.17, 1.864], [3.421, 3.709, 3.262], [4.69, 1.441, 8.071], [7.717, 2.878, 4.971], [9.399, 2.686, 4.5], [6.871, 9.296, 2.084], [5.335, 6.832, 6.653]], "C": [[1.574, 2.706, 1.022], [0.895, 2.146, 9.926], [9.575, 2.678, 2.917], [7.92, 4.331, 8.963], [2.296, 2.71, 3.59], [5.361, 3.806, 9.247], [9.099, 7.687, 4.331], [0.695, 2.226, 5.439], [2.025, 2.111, 4.821], [8.051, 2.002, 0.612], [5.142, 6.92, 5.114], [8.653, 9.179, 4.229], [5.839, 7.224, 0.283], [5.368, 2.344, 9.39], [4.296, 4.55, 4.257]], "H": [[4.536, 2.126, 0.152], [4.752, 0.154, 1.033], [1.315, 4.554, 5.304], [5.542, 7.166, 9.181], [0.983, 5.594, 8.293], [0.904, 9.696, 1.995], [6.964, 2.783, 4.065], [6.197, 8.793, 2.93], [2.837, 7.509, 6.614], [2.775, 9.392, 4.078], [3.503, 9.242, 9.035], [6.469, 1.932, 2.529], [5.129, 1.371, 4.128], [8.816, 7.291, 5.317], [8.366, 9.208, 6.419], [8.579, 5.208, 9.02], [1.737, 8.534, 8.853], [0.257, 7.674, 4.36], [6.09, 5.518, 1.4], [9.439, 5.714, 7.026]], "N": [[3.31, 4.335, 1.91], [1.527, 6.359, 8.689], [8.459, 4.519, 1.379], [8.57, 7.014, 1.853], [6.594, 5.889, 0.577], [8.864, 5.167, 3.649], [2.79, 4.422, 9.396], [4.473, 6.532, 2.556], [3.274, 6.572, 0.637]]}}, "run_times": ["melt and quenches on learned NEPs in LAMMPS, and an anneal on PET-MAD-S 1.6, 6 runs (111 to 116 atoms): 6,182 to 8,111 s each on 4 vCPUs (AMD EPYC).", "r²SCAN+rVV10 relaxation in VASP, 6 runs (111 to 116 atoms): 539 to 1,444 s each on 16 vCPUs (AMD EPYC, Intel Xeon).", "r²SCAN response to a field in VASP, 3 runs (112 to 116 atoms): 675 to 1,820 s each on 16 vCPUs (AMD EPYC, Intel Xeon).", "a step, with no result: 3,160 s on 16 vCPUs (Intel Xeon).", "r²SCAN+rVV10 elastic constants in VASP, with no result: 527 s on 16 vCPUs (AMD EPYC).", "HSE06 levels in VASP, 4 runs (112 to 116 atoms): 68 to 119 s each on 16 vCPUs (AMD EPYC).", "r²SCAN optical spectrum in VASP, 4 runs (112 to 116 atoms): 201 to 490 s each on 16 vCPUs (AMD EPYC, Intel Xeon).", "r²SCAN+rVV10 force constants in VASP, 2 runs (112 to 116 atoms): 443 to 798 s each on 16 vCPUs (AMD EPYC).", "r²SCAN+rVV10 elastic constants in VASP, 5 runs (111 to 116 atoms): 936 to 1,240 s each on 16 vCPUs (AMD EPYC, Intel Xeon).", "r²SCAN response to a field in VASP, with no result: 87 s on 16 vCPUs (AMD EPYC)."]}